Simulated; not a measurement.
{"formula": "Ga2Te5", "space_group": "Cc", "property": "refractive index and optical absorption", "method": {"name": "r²SCAN+rVV10 by independent particles, moved to HSE06's gap, without excitons, local fields, phonons or spin–orbit coupling", "program": "dft", "known_error": "In our tests on 54 crystals with direct gaps over 1.2 eV, it missed the refractive index measured below the gap by 3% on average, while Abbe numbers were about a quarter too high, and absorption near the edge was often only half the measured."}, "notes": ["Local fields would lower the index and the absorption most for light polarised perpendicular to its layers. In our tests on four layered semiconductors, that index less the one within the layers was 0.2 to 0.6 too high, so a large birefringence may be half the real one, and a small one many times too small or of the wrong sign. If p, d or f levels of Te form a band edge, spin–orbit coupling mixes them, which can shrink the spread between polarisations.", "The onsets share the error of HSE06's gap. In our tests on 150 semiconductors to which it gave 1 to 4 eV, HSE06 missed the measured gap by 0.3 eV on average, and was up to about 1 eV too narrow in ionic ones.", "Coordinates of k are in the reciprocal axes of the conventional cell.", "The remaining notes are on the crystal's structure and ground state.", "Without spin–orbit coupling, a narrow gap in r²SCAN+rVV10 of a compound of Sb, Te, Hg or Tl can be too wide as well as too narrow."], "caution": "Some of these results are doubtful; see the notes after them.", "values": {"refractive_index_at_long_wavelengths": 3.69, "electronic_permittivity": 13.6, "refractive_index_at_589_nm": 4.57, "refractive_index_at_589_nm_by_polarisation": {"along b": 3.64, "at 12° from a": 5.07, "at 12° from c": 4.98}, "birefringence_at_long_wavelengths": 0.861, "birefringence_at_589_nm": 1.424, "abbe_number": null, "onset_of_direct_absorption_at_1_per_μm_eV": 1.35, "onset_above_band_gap_eV": 0.11, "onset_of_direct_absorption_at_10_per_μm_eV": 1.66, "direct_absorption_at_589_nm_per_μm": 24, "efficiency_of_an_ideal_solar_cell_0.5_μm_thick_by_direct_absorption_percent": 29.6}, "structure": {"cell": {"a": 4.163, "b": 16.073, "c": 13.542, "beta": 90.15}, "sites": [["Ga", "4a", 0, 0.0042, 0], ["Ga", "4a", 0.0011, 0.3869, 0.6572], ["Te", "4a", 0.0011, 0.3083, 0.0809], ["Te", "4a", 0.001, 0.2391, 0.731], ["Te", "4a", 0.0014, 0.0139, 0.1981], ["Te", "4a", 0.4987, 0.3558, 0.9294], ["Te", "4a", 0.4996, 0.1031, 0.9584]], "relaxed_in": "r²SCAN+rVV10", "starting_structure": "a calculated one from the Open Quantum Materials Database"}, "ground_state": {"method": "r²SCAN+rVV10", "program": "dft", "energy_above_hull_meV_per_atom": 8, "magnetic_order": "none"}, "notes_on_the_results": {"notes": ["Every transition is moved up by 0.32 eV, which makes the least direct gap 1.34 eV, as in HSE06. The band gap in HSE06 is 1.24 eV, and without phonons nothing is absorbed between the two.", "The transition across r²SCAN+rVV10's least direct gap, at the zone-boundary point k = (0, 1, 0), is allowed: its Kane energy 2|p|²/m is 1.03 eV, as a mean over polarisations. Several states lie at each end, and the Kane energy is summed over those at one end.", "Some polarisation reaches 1 per μm at 1.34 eV, and at 1.52 eV all of them do, a spread of 0.18 eV. The first polarisation lies along b and the last along a, 90° apart.", "Up to 8 eV, the mean ε₂, smoothed, has a peak of 18 at 2.8 eV.", "Light of 589 nm lies above the direct gap, so the index there is the real part of a complex one, which we haven't tested and which can change fast with the wavelength. The mean index doesn't rise from 656 nm to 486, where it is 4.60 and 4.16, so it has no Abbe number.", "Sunlight (AM1.5G) offers 38.1 mA/cm² above the band gap of 1.24 eV, of which a film 500 nm thick on a mirror, with no reflection at its front, absorbs 34.2 by direct transitions. With only the radiative loss of a perfect absorber with that gap, a film's efficiency would be 29.6%.", "Spin–orbit coupling, which is left out, narrows the least direct gap by 0.19 eV, and may move the onsets by as much.", "The remaining notes are on the crystal's structure and ground state.", "The crystal's structure is within 0.1 Å of space group Cmc2_1.", "The crystal lies 8 meV per atom above another structure of this formula, one from the Materials Project in space group I4/m."]}, "run_times": {"this_property": ["HSE06 single point with band energies (14 atoms, 45 k-points, bands at 7 k-points): 68 s on 32 vCPUs (AMD EPYC).", "r²SCAN+rVV10 single point with independent-particle optics, 2 runs (14 atoms, 45 k-points): 1.9 min (1 k-point for the optics, 23 empty bands) and 27 min (79 empty bands) on 4 vCPUs (AMD EPYC).", "Together these used 2.5 vCPU-hours."]}}